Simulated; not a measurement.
{"material": "amorphous Si₆₇Mg₃₃ oxynitride with 39% N", "family": "silicate glasses and oxynitrides", "design": {"base": "Si", "second": "Mg", "second_percent": 33, "third": null, "third_percent": 0, "fourth": null, "fourth_percent": 0, "nitrogen": 39}, "nominal_atomic_percent": {"Mg": 13.76, "N": 22.73, "O": 35.56, "Si": 27.95}, "method": "One cell of this glass, which learned potentials quenched from the melt and DFT then relaxed. One cell's values scatter about the glass's. Springs kept the hot anions from pairing. So fast a quench leaves more disorder than a real glass has, and the composition may really crystallise or unmix. VASP then calculated the cells in r²SCAN+rVV10 at one k-point, without spin. A cell counts as relaxed if no force is over 0.15 eV/Å. A learned potential proposes how the ions follow a strain or a field, and directions in which it slides are pinned. That can leave one cell's modulus a fifth too high. The moduli are Voigt's averages, an upper bound. Neighbours are counted within 1.32 times the cation's usual distance to its three nearest anions, and their means are over the cations. The mean bond length averages each kind of bond's median. The formation energy is from the elements' crystals and molecules, whose runs had their own cutoff and k-meshes, with no correction. The electrons' responses are plain r²SCAN's. The spectrum is of independent electrons on a finer mesh, with the empty bands raised by HSE06's shift. Tauc's line is fitted where α is 30,000 to 200,000 per cm, and no gap is given where it ends well below the cells' lowest transitions. The index is at 633 nm, from ε∞ in a finite field, with that spectrum's dispersion.", "check_against_measurements": {"summary": "Against measurements on dense films and bulk glasses of oxides and oxynitrides, this method's mean error, and its root-mean-square error in a change, were: density 1% low and 5% (45 cases); Young's modulus 18% low and 21% (29 cases); index 1% high and 3% (34 cases); dielectric constant κ 3% low and 37% (76 cases); Tauc gap 13% low and 23% (31 cases, and 1 with no value). Over amorphous materials of all sorts, they were 1% high and 2% for 50 bond lengths, and 1% high and 13% for 53 coordination numbers. No formation energy or thermal conductivity was compared.", "properties": {"density": {"bar": "met", "least_change_taken_as_resolved": "12%"}, "Young's modulus": {"bar": "missed, with an error in a change of 21% (23% among films), against a bar of 11% and 64% for predicting no change", "least_change_taken_as_resolved": "26%"}, "refractive index": {"bar": "missed, with an error in a change of 4.1% among films, against a bar of 3.5% and 19% for predicting no change", "least_change_taken_as_resolved": "7%"}, "dielectric constant κ": {"bar": "missed, with an error in a change of 37% (45% among films), against a bar of 15% and 90% for predicting no change", "least_change_taken_as_resolved": "57%"}, "Tauc gap": {"bar": "missed, with an error in a change of 23%, against a bar of 9% and 39% for predicting no change", "least_change_taken_as_resolved": "26%"}, "mean bond length": {"bar": "missed, with an error in a change of 2.7% among films, against a bar of 2% and 22% for predicting no change", "least_change_taken_as_resolved": "4%"}, "mean coordination number": {"bar": "missed, with an error in a change of 13% (15% among films), against a bar of 10% and 69% for predicting no change", "least_change_taken_as_resolved": "17%"}}}, "atoms_in_the_cell": {"Mg": 13, "N": 22, "O": 34, "Si": 27}, "density_g_per_cm3": 2.897, "youngs_modulus_gpa": 143.957, "mean_coordination": 4.25, "mean_bond_length_angstrom": 1.828, "formation_energy_ev_per_atom": -2.222, "static_dielectric_constant": 8.206, "refractive_index": 1.763, "tauc_gap_ev": 5.451, "bulk_modulus_gpa": 90.818, "shear_modulus_gpa": 58.244, "electronic_dielectric_constant": 3.047, "hse06_gap_between_levels_at_gamma_ev": 4.417, "failures": [], "structure_from_the_learned_potential": {"cubic_cell_side_angstrom": 10.353, "positions_angstrom": {"Mg": [[5.301, 3.182, 9.709], [0.671, 3.897, 9.661], [6.659, 5.317, 1.799], [7.154, 10.012, 8.072], [2.719, 8.003, 8.173], [5.113, 9.108, 4.87], [1.079, 2.075, 6.947], [6.554, 8.412, 1.091], [3.512, 8.802, 2.439], [0.17, 4.11, 1.955], [1.82, 5.968, 3.402], [0.223, 7.37, 5.536], [3.336, 4.064, 1.813]], "N": [[8.422, 1.761, 10.175], [5.797, 0.306, 6.678], [8.539, 6.867, 4.65], [2.003, 1.246, 4.766], [0.272, 6.866, 10.288], [7.029, 3.923, 8.979], [3.374, 9.377, 6.337], [4.938, 4.092, 7.259], [6.308, 5.369, 3.764], [7.192, 9.319, 4.409], [7.276, 0.192, 1.952], [8.526, 6.619, 8.952], [4.62, 2.276, 5.139], [9.743, 0.545, 3.572], [0.587, 5.186, 7.987], [7.212, 2.682, 6.493], [3.07, 7.05, 9.957], [9.218, 4.501, 0.396], [0.608, 7.947, 7.637], [8.117, 6.828, 1.586], [5.463, 6.508, 8.494], [9.096, 10.295, 8.212]], "O": [[3.054, 6.073, 7.378], [7.213, 8.046, 6.928], [4.076, 10.334, 3.728], [4.88, 6.442, 5.702], [4.305, 4.599, 0.094], [1.584, 10.316, 2.129], [1.787, 5.102, 1.21], [0.456, 0.256, 10.237], [9.401, 8.974, 5.889], [5.679, 1.184, 10.201], [4.21, 9.813, 8.773], [3.506, 1.667, 7.495], [7.42, 1.567, 4.441], [3.053, 0.91, 0.176], [3.565, 2.35, 2.572], [0.979, 0.06, 6.745], [2.046, 7.517, 2.105], [1.164, 2.58, 0.856], [0.665, 3.161, 3.469], [9.889, 2.183, 5.609], [6.808, 8.657, 9.426], [3.635, 5.258, 3.445], [4.732, 9.334, 1.023], [2.361, 3.672, 6.491], [9.807, 8.448, 2.778], [0.183, 2.287, 8.605], [7.269, 5.297, 6.475], [5.588, 6.647, 0.863], [8.53, 4.114, 4.53], [1.34, 8.993, 4.441], [10.262, 5.836, 2.961], [4.673, 7.699, 3.573], [1.411, 5.904, 5.363], [6.853, 3.092, 1.103]], "Si": [[4.54, 6.228, 10.067], [1.742, 5.242, 6.791], [8.05, 3.449, 10.186], [3.583, 1.509, 3.893], [4.845, 6.158, 4.042], [0.457, 9.632, 3.119], [7.033, 7.339, 8.489], [2.061, 10.036, 5.527], [8.39, 2.729, 5.303], [9.036, 6.246, 0.254], [4.221, 0.142, 7.281], [6.716, 4.042, 7.386], [4.653, 5.822, 7.166], [10.291, 6.673, 8.578], [1.821, 6.698, 0.694], [3.875, 2.983, 6.519], [7.564, 5.423, 4.841], [9.138, 6.964, 2.929], [6.132, 1.614, 5.684], [7.961, 8.312, 5.459], [1.55, 1.032, 0.805], [7.95, 0.158, 3.477], [7.1, 1.39, 0.853], [9.712, 1.051, 9.301], [0.439, 1.813, 4.194], [4.408, 0.07, 10.3], [10.141, 9.402, 7.32]]}}, "structure_relaxed_by_dft": {"cubic_cell_side_angstrom": 10.335, "positions_angstrom": {"Mg": [[5.304, 3.176, 9.743], [0.67, 3.904, 9.648], [6.638, 5.291, 1.797], [7.133, 10.017, 8.089], [2.712, 7.987, 8.142], [5.104, 9.066, 4.868], [1.102, 2.061, 6.949], [6.53, 8.394, 1.101], [3.501, 8.788, 2.443], [0.162, 4.097, 1.958], [1.807, 5.951, 3.395], [0.216, 7.364, 5.518], [3.318, 4.056, 1.815]], "N": [[8.422, 1.761, 10.172], [5.79, 0.304, 6.672], [8.521, 6.855, 4.65], [2.017, 1.247, 4.757], [0.263, 6.863, 10.269], [7.008, 3.925, 8.975], [3.367, 9.332, 6.332], [4.932, 4.088, 7.234], [6.295, 5.344, 3.762], [7.174, 9.315, 4.409], [7.266, 0.183, 1.951], [8.506, 6.624, 8.939], [4.627, 2.277, 5.117], [9.745, 0.552, 3.553], [0.575, 5.178, 7.97], [7.21, 2.666, 6.49], [3.045, 7.042, 9.934], [9.202, 4.501, 0.401], [0.602, 7.929, 7.609], [8.085, 6.819, 1.586], [5.44, 6.511, 8.478], [9.079, 10.286, 8.193]], "O": [[3.046, 6.059, 7.354], [7.192, 8.04, 6.921], [4.068, 10.299, 3.736], [4.876, 6.453, 5.687], [4.27, 4.589, 0.084], [1.601, 10.299, 2.119], [1.773, 5.104, 1.224], [0.475, 0.252, 10.209], [9.385, 8.965, 5.871], [5.684, 1.171, 10.174], [4.212, 9.79, 8.761], [3.483, 1.651, 7.461], [7.424, 1.568, 4.423], [3.06, 0.934, 0.152], [3.573, 2.328, 2.545], [0.989, 0.06, 6.732], [2.024, 7.52, 2.113], [1.157, 2.581, 0.864], [0.696, 3.181, 3.485], [9.888, 2.172, 5.608], [6.788, 8.65, 9.426], [3.618, 5.241, 3.444], [4.712, 9.318, 1.03], [2.354, 3.664, 6.478], [9.77, 8.442, 2.782], [0.184, 2.297, 8.594], [7.259, 5.287, 6.47], [5.571, 6.622, 0.858], [8.526, 4.104, 4.522], [1.341, 8.973, 4.427], [10.233, 5.83, 2.95], [4.673, 7.68, 3.546], [1.403, 5.902, 5.349], [6.828, 3.088, 1.099]], "Si": [[4.515, 6.222, 10.044], [1.73, 5.227, 6.774], [8.044, 3.446, 10.166], [3.592, 1.503, 3.881], [4.836, 6.141, 4.031], [0.466, 9.611, 3.101], [7.01, 7.335, 8.48], [2.074, 10.014, 5.51], [8.39, 2.722, 5.302], [9.011, 6.247, 0.259], [4.214, 0.126, 7.263], [6.707, 4.025, 7.377], [4.648, 5.813, 7.146], [10.269, 6.668, 8.563], [1.805, 6.7, 0.696], [3.872, 2.977, 6.495], [7.553, 5.407, 4.837], [9.104, 6.954, 2.926], [6.132, 1.603, 5.668], [7.94, 8.303, 5.454], [1.564, 1.034, 0.801], [7.95, 0.156, 3.473], [7.097, 1.385, 0.858], [9.703, 1.051, 9.285], [0.456, 1.819, 4.189], [4.406, 0.068, 10.281], [10.125, 9.392, 7.303]]}}, "run_times": ["melt and quench on the learned potential PET-MAD-S 1.6 (with VASP's single points, to correct its pressure), 6 runs (96 to 98 atoms): 5,768 to 7,995 s each on 4 vCPUs (AMD EPYC).", "r²SCAN+rVV10 relaxation in VASP, 6 runs (96 to 98 atoms): 215 to 400 s each on 16 vCPUs (AMD EPYC, Intel Xeon).", "r²SCAN response to a field in VASP, 4 runs (96 to 98 atoms): 380 to 757 s each on 16 vCPUs (AMD EPYC, Intel Xeon).", "r²SCAN+rVV10 force constants in VASP, 4 runs (96 to 98 atoms): 376 to 676 s each on 16 vCPUs (AMD EPYC, Intel Xeon).", "r²SCAN+rVV10 elastic constants in VASP, 6 runs (96 to 98 atoms): 515 to 1,168 s each on 16 vCPUs (AMD EPYC, Intel Xeon).", "HSE06 levels in VASP, 4 runs (96 to 98 atoms): 70 to 120 s each on 16 vCPUs (AMD EPYC, Intel Xeon).", "r²SCAN optical spectrum in VASP, 4 runs (96 to 98 atoms): 412 to 611 s each on 16 vCPUs (AMD EPYC, Intel Xeon)."]}